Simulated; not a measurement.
{"formula": "BaCa2YAu4", "space_group": "R-3m", "property": "orbital make-up of the electronic states", "method": {"name": "r²SCAN, with Löwdin's projections of the states", "program": "our DFT code", "known_error": "In our tests on 61 crystals, our DFT code and VASP agreed within 0.05 eV on a centre and 1 point on a share nine times in ten, but another choice of orbitals often changes a share by 10 to 60% of itself, and typically moves a centre by 0.1 eV, or by 0.3 for an early metal's d and 0.7 for a metal's p."}, "notes": ["Our DFT code projects the states on free atoms' orbitals, made orthogonal by Löwdin's method, and our own script averages over energy, so counts and shares are approximate.", "A shell's centre is the mean energy of the middle 80% of its filled states, over all its element's atoms, and its marks are the means around their 10% and 90% points. Its count includes its share of the bonds, so a formally empty shell has one too.", "Energies are from the Fermi level, and states are counted down to −12 eV, or −17 for Ba 5p and Y 4d. A shell may have gaps between its marks, so its centre is a mean and needn't be a level. Weight in a distant band can pull a mark far out, and the centre too.", "Densities of states are of both spins, and are converged to about 5%, except beside narrow peaks and in dips. Those at the Fermi level are averaged over about 0.1 eV, so beside a steep edge they take in its tail.", "The rest of the states lies in shells that aren't named, such as most elements' outer s, or in no orbital, as between the atoms. Most metals' empty p shells aren't projected on, so their neighbours' counts and shares take in part of that weight.", "The empty d shells of Ba and Ca are projected on for the shares, and not for the counts.", "The d shells of Ba, Ca and Y are wide enough to take in part of the neighbours' states, so their weight in the filled states and at the Fermi level can be too high.", "These states are calculated without spin–orbit coupling, which would split Au 5d and Ba 5p."], "structure": {"cell": {"a": 5.101, "c": 27.813}, "sites": [["Ba", "3a", 0, 0, 0], ["Ca", "6c", 0, 0, 0.2422], ["Y", "3b", 0, 0, 0.5], ["Au", "6c", 0, 0, 0.1329], ["Au", "6c", 0, 0, 0.3944]], "relaxed_in": "r²SCAN", "starting_structure": "a calculated one from the Alexandria database"}, "values": {"filled_shells": {"Ba 5p": {"electrons_per_atom": 6.0, "centre_eV": -14.03, "lower_mark_eV": -14.1, "upper_mark_eV": -14.0}, "Y 4d": {"electrons_per_atom": 2.4, "centre_eV": -2.54, "lower_mark_eV": -5.4, "upper_mark_eV": -0.2}, "Au 5d": {"electrons_per_atom": 9.8, "centre_eV": -4.79, "lower_mark_eV": -5.3, "upper_mark_eV": -4.1}}, "states_at_the_fermi_level_per_eV_per_atom": 0.6, "mean_states_per_eV_per_atom_in_ranges_from_the_fermi_level": {"−1.5 to 0 eV": 0.39, "−0.3 to 0 eV": 0.63, "0 to 0.3 eV": 0.68, "0 to 1.5 eV": 0.62}, "shares_at_the_fermi_level_percent": {"Y 4d": 21, "Ba 5d": 21, "Ca 3d": 18, "Au 5d": 4, "the rest": 36}, "states_at_the_fermi_level_per_eV_per_atom_of_its_element": {"Ba 5d": 1.0, "Ca 3d": 0.43, "Y 4d": 1.02, "Au 5d": 0.053}}, "ground_state": {"method": "r²SCAN", "program": "our DFT code", "energy_above_hull_meV_per_atom": 56, "magnetic_order": "none"}, "notes_on_the_results": {"notes": ["Within 1.5 eV of the Fermi level the density of states, per eV and atom and averaged over about 0.1 eV, is highest (0.86) at the upper end of that range. Within 1.5 eV of the Fermi level it is lowest (0.12) at the lower end of that range."]}, "run_times": {"this_property": ["Our DFT code, r²SCAN single point with density of states, 2 runs (8 atoms, 8×8×8 k-mesh, 15×15×15 k-mesh for the density of states): 25 to 33 s each on 16 vCPUs (AMD EPYC).", "Of these, the runs added for the analysis of the shells (methods run: r²SCAN) used 6.7 vCPU-minutes.", "Of these, the runs added for the analysis of the Fermi level (methods run: r²SCAN) used 8.8 vCPU-minutes.", "A calculation may also rest on runs that weren't added for it."]}}